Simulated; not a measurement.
{"material": "amorphous Al₈₂Ta₁₈ oxide", "family": "amorphous high-κ oxides", "design": {"base": "Al", "second": "Ta", "second_percent": 18, "third": null, "third_percent": 0, "fourth": null, "fourth_percent": 0, "nitrogen": 0}, "nominal_atomic_percent": {"Al": 30.6, "O": 62.69, "Ta": 6.72}, "method": "One cell of this glass, which learned potentials quenched from the melt and DFT then relaxed. One cell's values scatter about the glass's. Springs kept the hot anions from pairing. So fast a quench leaves more disorder than a real glass has, and the composition may really crystallise or unmix. VASP then calculated the cells in r²SCAN+rVV10 at one k-point, without spin. A cell counts as relaxed if no force is over 0.15 eV/Å. A learned potential proposes how the ions follow a strain or a field, and directions in which it slides are pinned. That can leave one cell's modulus a fifth too high. The moduli are Voigt's averages, an upper bound. Neighbours are counted within 1.32 times the cation's usual distance to its three nearest anions, and their means are over the cations. The mean bond length averages each kind of bond's median. The formation energy is from the elements' crystals and molecules, whose runs had their own cutoff and k-meshes, with no correction. The electrons' responses are plain r²SCAN's. The spectrum is of independent electrons on a finer mesh, with the empty bands raised by HSE06's shift. Tauc's line is fitted where α is 30,000 to 200,000 per cm, and no gap is given where it ends well below the cells' lowest transitions. The index is at 633 nm, from ε∞ in a finite field, with that spectrum's dispersion.", "check_against_measurements": {"summary": "Against measurements on dense films and bulk glasses of oxides and oxynitrides, this method's mean error, and its root-mean-square error in a change, were: density 1% low and 5% (45 cases); Young's modulus 18% low and 21% (29 cases); index 1% high and 3% (34 cases); dielectric constant κ 3% low and 37% (76 cases); Tauc gap 13% low and 23% (31 cases, and 1 with no value). Over amorphous materials of all sorts, they were 1% high and 2% for 50 bond lengths, and 1% high and 13% for 53 coordination numbers. No formation energy or thermal conductivity was compared.", "properties": {"density": {"bar": "met", "least_change_taken_as_resolved": "12%"}, "Young's modulus": {"bar": "missed, with an error in a change of 21% (23% among films), against a bar of 11% and 64% for predicting no change", "least_change_taken_as_resolved": "26%"}, "refractive index": {"bar": "missed, with an error in a change of 4.1% among films, against a bar of 3.5% and 19% for predicting no change", "least_change_taken_as_resolved": "7%"}, "dielectric constant κ": {"bar": "missed, with an error in a change of 37% (45% among films), against a bar of 15% and 90% for predicting no change", "least_change_taken_as_resolved": "57%"}, "Tauc gap": {"bar": "missed, with an error in a change of 23%, against a bar of 9% and 39% for predicting no change", "least_change_taken_as_resolved": "26%"}, "mean bond length": {"bar": "missed, with an error in a change of 2.7% among films, against a bar of 2% and 22% for predicting no change", "least_change_taken_as_resolved": "4%"}, "mean coordination number": {"bar": "missed, with an error in a change of 13% (15% among films), against a bar of 10% and 69% for predicting no change", "least_change_taken_as_resolved": "17%"}}}, "atoms_in_the_cell": {"Al": 31, "O": 64, "Ta": 7}, "density_g_per_cm3": 4.546, "youngs_modulus_gpa": 151.127, "mean_coordination": 4.789, "mean_bond_length_angstrom": 1.858, "formation_energy_ev_per_atom": -3.163, "static_dielectric_constant": 10.212, "refractive_index": 1.797, "tauc_gap_ev": 5.12, "bulk_modulus_gpa": 130.397, "shear_modulus_gpa": 57.822, "electronic_dielectric_constant": 3.155, "hse06_gap_between_levels_at_gamma_ev": 4.692, "failures": [], "structure_from_the_learned_potential": {"cubic_cell_side_angstrom": 10.452, "positions_angstrom": {"Al": [[4.787, 9.071, 6.299], [9.098, 9.07, 7.034], [6.97, 0.427, 5.69], [8.408, 8.967, 9.73], [5.762, 0.406, 3.231], [7.726, 4.866, 2.715], [8.708, 6.188, 5.554], [4.359, 6.107, 4.686], [3.279, 9.818, 1.673], [5.236, 6.298, 1.538], [3.039, 0.927, 4.556], [10.305, 1.792, 0.982], [3.843, 4.446, 7.254], [10.242, 0.373, 5.32], [3.93, 3.436, 3.803], [0.228, 3.853, 9.369], [9.138, 1.465, 8.548], [5.702, 9.037, 0.602], [6.157, 0.61, 8.711], [9.971, 3.779, 6.681], [6.98, 6.652, 8.061], [1.7, 2.275, 6.937], [2.066, 9.808, 6.824], [8.965, 9.874, 2.463], [6.751, 3.71, 8.835], [7.777, 6.063, 0.38], [2.822, 4.869, 10.311], [1.376, 8.964, 3.368], [0.764, 3.068, 3.935], [0.23, 4.872, 1.829], [8.43, 1.996, 3.401]], "O": [[7.253, 5.803, 6.561], [1.494, 0.943, 5.651], [0.485, 6.672, 1.855], [4.615, 3.65, 2.224], [9.232, 10.155, 8.666], [1.61, 2.965, 8.686], [5.991, 10.201, 7.158], [6.38, 7.429, 0.635], [1.042, 3.737, 5.797], [7.432, 0.694, 3.92], [7.789, 6.116, 3.965], [10.256, 9.72, 3.718], [3.265, 5.425, 8.681], [9.05, 7.266, 10.308], [6.583, 5.233, 1.508], [4.015, 8.849, 10.404], [7.396, 1.972, 8.549], [3.29, 3.216, 10.448], [3.267, 8.521, 7.56], [2.182, 0.611, 8.06], [8.074, 8.049, 8.124], [0.33, 3.055, 2.095], [5.675, 4.1, 7.444], [5.203, 4.462, 4.801], [8.736, 4.272, 5.579], [10.118, 2.065, 7.204], [10.417, 6.304, 5.905], [1.712, 8.875, 1.577], [9.802, 4.636, 8.151], [9.548, 9.362, 0.831], [9.001, 1.128, 1.951], [8.952, 5.048, 1.461], [2.622, 10.184, 3.323], [3.472, 10.058, 5.735], [3.484, 0.972, 1.019], [6.201, 1.255, 1.719], [1.15, 0.934, 0.185], [5.352, 7.207, 8.48], [9.638, 2.511, 9.957], [1.062, 4.792, 0.185], [3.083, 5.153, 3.775], [4.659, 1.242, 9.345], [6.008, 3.398, 10.305], [3.769, 6.18, 0.581], [9.893, 1.935, 4.391], [5.006, 9.52, 2.175], [1.813, 7.544, 4.291], [6.832, 2.183, 5.997], [7.613, 8.761, 2.789], [2.422, 2.513, 3.857], [5.913, 9.615, 4.771], [7.46, 3.426, 3.611], [8.197, 7.987, 5.513], [0.477, 4.859, 3.64], [5.262, 6.851, 3.24], [5.224, 7.442, 5.603], [8.632, 0.056, 6.109], [7.356, 5.366, 9.241], [3.344, 2.889, 6.721], [0.363, 9.319, 6.489], [3.183, 5.753, 6.134], [1.622, 7.568, 9.575], [6.818, 9.856, 9.947], [4.665, 1.566, 4.06]], "Ta": [[3.61, 7.448, 9.096], [2.646, 1.516, 9.667], [1.546, 5.828, 4.976], [4.96, 2.382, 0.933], [6.765, 7.882, 4.2], [0.404, 7.856, 0.511], [6.802, 3.955, 5.699]]}}, "structure_relaxed_by_dft": {"cubic_cell_side_angstrom": 10.453, "positions_angstrom": {"Al": [[4.783, 9.083, 6.312], [9.108, 9.067, 7.038], [6.976, 0.43, 5.7], [8.413, 8.967, 9.732], [5.772, 0.406, 3.239], [7.726, 4.865, 2.709], [8.7, 6.188, 5.545], [4.343, 6.114, 4.681], [3.281, 9.81, 1.672], [5.234, 6.292, 1.537], [3.037, 0.931, 4.553], [10.313, 1.79, 0.985], [3.846, 4.438, 7.258], [10.241, 0.374, 5.319], [3.926, 3.432, 3.808], [0.235, 3.859, 9.372], [9.148, 1.463, 8.552], [5.707, 9.038, 0.615], [6.166, 0.608, 8.723], [9.968, 3.774, 6.678], [6.981, 6.653, 8.055], [1.697, 2.262, 6.945], [2.07, 9.821, 6.815], [8.97, 9.874, 2.461], [6.751, 3.702, 8.831], [7.774, 6.054, 0.375], [2.824, 4.873, 10.312], [1.381, 8.955, 3.372], [0.76, 3.072, 3.932], [0.229, 4.878, 1.835], [8.43, 1.997, 3.394]], "O": [[7.235, 5.81, 6.546], [1.489, 0.941, 5.646], [0.47, 6.678, 1.875], [4.613, 3.677, 2.23], [9.24, 10.155, 8.673], [1.618, 2.975, 8.688], [6.002, 10.199, 7.172], [6.379, 7.426, 0.635], [1.038, 3.739, 5.793], [7.436, 0.703, 3.931], [7.787, 6.115, 3.956], [10.26, 9.719, 3.719], [3.273, 5.426, 8.683], [9.048, 7.26, 10.311], [6.582, 5.228, 1.501], [4.019, 8.849, 10.418], [7.404, 1.967, 8.553], [3.291, 3.218, 0.006], [3.273, 8.54, 7.561], [2.17, 0.631, 8.051], [8.083, 8.045, 8.124], [0.337, 3.061, 2.093], [5.668, 4.099, 7.448], [5.193, 4.469, 4.79], [8.734, 4.274, 5.581], [10.125, 2.063, 7.204], [10.406, 6.312, 5.905], [1.719, 8.859, 1.577], [9.807, 4.632, 8.149], [9.55, 9.356, 0.834], [9.006, 1.128, 1.95], [8.953, 5.036, 1.451], [2.62, 10.186, 3.319], [3.482, 10.08, 5.738], [3.507, 0.968, 1.02], [6.219, 1.261, 1.729], [1.165, 0.935, 0.202], [5.362, 7.218, 8.472], [9.653, 2.51, 9.956], [1.065, 4.804, 0.187], [3.064, 5.149, 3.782], [4.658, 1.238, 9.34], [6.004, 3.381, 10.298], [3.773, 6.182, 0.573], [9.889, 1.94, 4.39], [5.011, 9.525, 2.189], [1.836, 7.544, 4.299], [6.834, 2.184, 5.997], [7.604, 8.785, 2.792], [2.416, 2.512, 3.851], [5.916, 9.627, 4.784], [7.46, 3.427, 3.608], [8.19, 7.984, 5.51], [0.464, 4.863, 3.646], [5.257, 6.841, 3.238], [5.205, 7.458, 5.594], [8.636, 0.05, 6.113], [7.348, 5.361, 9.234], [3.339, 2.887, 6.704], [0.368, 9.319, 6.493], [3.185, 5.747, 6.144], [1.636, 7.564, 9.569], [6.818, 9.856, 9.955], [4.664, 1.575, 4.048]], "Ta": [[3.614, 7.451, 9.097], [2.658, 1.521, 9.671], [1.539, 5.821, 4.993], [4.966, 2.386, 0.957], [6.75, 7.889, 4.201], [0.404, 7.846, 0.509], [6.793, 3.958, 5.686]]}}, "run_times": ["melt and quench on the learned potential PET-MAD-S 1.6, 4 runs (96 to 102 atoms): 2,570 to 3,603 s each on 4 vCPUs (Intel Xeon).", "r²SCAN+rVV10 relaxation in VASP, 6 runs (96 to 102 atoms): 305 to 566 s each on 16 vCPUs (AMD EPYC).", "r²SCAN response to a field in VASP, 4 runs (96 to 102 atoms): 437 to 1,234 s each on 16 vCPUs (AMD EPYC, Intel Xeon).", "r²SCAN+rVV10 force constants in VASP, 4 runs (96 to 102 atoms): 396 to 588 s each on 16 vCPUs (AMD EPYC, Intel Xeon).", "r²SCAN+rVV10 elastic constants in VASP, 6 runs (96 to 102 atoms): 636 to 931 s each on 16 vCPUs (AMD EPYC).", "HSE06 levels in VASP, 4 runs (96 to 102 atoms): 67 to 127 s each on 16 vCPUs (AMD EPYC, Intel Xeon).", "r²SCAN optical spectrum in VASP, 4 runs (96 to 102 atoms): 301 to 1,013 s each on 16 vCPUs (AMD EPYC, Intel Xeon).", "melt and quench on the learned potential PET-MAD-S 1.6 (with VASP's single points, to correct its pressure), 2 runs (102 atoms): 5,012 to 6,677 s each on 4 vCPUs (AMD EPYC)."]}